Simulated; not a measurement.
{"formula": "UO3", "space_group": "Pm-3m", "property": "spin–orbit splittings at the band edges", "method": {"name": "r²SCAN with spin–orbit coupling", "program": "dft", "known_error": "In our tests on 11 semiconductors with no atom heavier than tellurium, r²SCAN's split-off energies were typically 5% under the measured ones (in Carrier and Wei, arXiv:cond-mat/0403409), while its gaps are usually too narrow, and its spin splittings have had only one test against measurement (Sakano et al., arXiv:1205.3005)."}, "notes": ["The bands, and so the gap, were made self-consistent with spin–orbit coupling, with no atom moved.", "The crystal has an inversion, which with time reversal keeps every level twofold, so no band's spins are split.", "The remaining notes are on the crystal's structure and ground state.", "A real form can lie above another if it is made at high pressure or temperature. DFT can also misrank two forms, as r²SCAN puts rutile above anatase, and hcp Co above bcc.", "Where empty 5f levels set the gap, that in r²SCAN can be far narrower than a hybrid functional's, and we haven't tested it against measurement.", "With spin–orbit coupling a gap in r²SCAN is usually too narrow, so it needn't be nearer the real one than the gap without."], "caution": "The crystal's structure or ground state is in some doubt; see the notes after the results.", "structure": {"cell": {"a": 4.14}, "sites": [["U", "1a", 0, 0, 0], ["O", "3d", 0.5, 0, 0]], "relaxed_in": "r²SCAN", "starting_structure": "a measured one from the Crystallography Open Database"}, "values": {"r²SCAN_gap_without_the_coupling_eV": 1.84, "r²SCAN_gap_with_the_coupling_eV": 1.0, "valence_top_at": "Γ", "conduction_bottom_at": "R", "valence_split_off_energy_eV": 1.83, "valence_spin_splitting_meV": 0, "valence_spin_splitting_coefficient_α_eV_Å": 0, "conduction_spin_splitting_meV": 0, "conduction_spin_splitting_coefficient_α_eV_Å": 0}, "measured": ["Measured: band gap 2.17 eV (experimental value quoted from Idriss)."], "ground_state": {"method": "r²SCAN", "program": "dft", "energy_above_hull_meV_per_atom": 19, "magnetic_order": "none"}, "notes_on_the_results": {"notes": ["Without the coupling, the valence edge at Γ is a threefold level. With it, the edge there is fourfold, counting spins, and a twofold level lies 1.83 eV lower, which is the split-off energy.", "Without the coupling, the conduction edge isn't a threefold level that lies clear of the other bands, so it gets no split-off energy.", "The remaining notes are on the crystal's structure and ground state.", "The crystal lies 19 meV per atom above another structure of this formula, one from our own calculations in space group I4/mmm."]}, "run_times": {"this_property": ["r²SCAN+SOC single point with band energies (4 atoms, 128 k-points, with a search for the band edges over many further k-points): 15 s on 4 vCPUs (AMD EPYC)."]}}